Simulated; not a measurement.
{"formula": "BaCo(SeO3)2", "space_group": "Pnma", "property": "orbital make-up of the electronic states", "method": {"name": "r²SCAN+U (U = 2.3 eV on Co), with Löwdin's projections of the states", "program": "our DFT code", "known_error": "In our tests on eleven compounds of Cr to Ni, VASP's U, which acts on other orbitals than our DFT code's, gave the d states 1 to 9 points more of the valence edge, in one made the lowest empty state another band's, and moved the d states' centre up by up to 0.4 eV and the anion's p down by up to 0.6 in the five where those were compared, while another choice of orbitals often changes a share by 10 to 60% of itself."}, "notes": ["Our DFT code projects the states on free atoms' orbitals, made orthogonal by Löwdin's method, and our own script averages over energy, so counts and shares are approximate.", "A shell's centre is the mean energy of the middle 80% of its filled states, over all its element's atoms, and its marks are the means around their 10% and 90% points. Its count includes its share of the bonds, so a formally empty shell has one too.", "What a shell has below the lowest energy that is counted, as in the 2s bands of N, O and F, is left out, so its count can be short.", "Energies are from the valence-band top, and states are counted down to −12 eV, or −17 for Ba 5p. A shell may have gaps between its marks, so its centre is a mean and needn't be a level. Weight in a distant band can pull a mark far out, and the centre too.", "The U lowers the filled states of the shell that it acts on and raises the empty ones, so these figures depend on its size.", "The shares of the highest filled and the lowest empty state are means over any states that are degenerate with them. Those within 0.3 eV can differ, since a flatter band nearby can outweigh that state.", "The rest of the states lies in shells that aren't named, such as most elements' outer s, or in no orbital, as between the atoms. Most metals' empty p shells aren't projected on, so their neighbours' counts and shares take in part of that weight.", "The empty d shell of Ba is projected on for the shares, and not for the counts.", "The d shell of Ba is wide enough to take in part of the neighbours' states, so its weight in the filled states can be too high.", "These states are calculated without spin–orbit coupling, which would split Ba 5p and Se 4p.", "The remaining notes are on the crystal's structure and ground state.", "In our tests on oxides, the gap in r²SCAN with a U missed measured ones by 0.5 eV on average, and was about as often too wide as too narrow.", "r²SCAN+U can choose the wrong magnetic order, or give one to a crystal that really has none."], "caution": "The crystal's structure or ground state is in some doubt; see the notes after the results.", "values": {"filled_shells": {"Ba 5p": {"electrons_per_atom": 6.0, "centre_eV": -11.17, "lower_mark_eV": -11.6, "upper_mark_eV": -10.2}, "Co 3d": {"electrons_per_atom": 7.2, "centre_eV": -2.22, "lower_mark_eV": -4.9, "upper_mark_eV": -0.1}, "Se 4p": {"electrons_per_atom": 2.2, "centre_eV": -5.22, "lower_mark_eV": -7.0, "upper_mark_eV": -1.4}, "O 2p": {"electrons_per_atom": 5.0, "centre_eV": -3.08, "lower_mark_eV": -6.6, "upper_mark_eV": -1.0}}, "shares_within_0.3_eV_of_the_valence_band_top_percent": {"Co 3d": 60, "O 2p": 34, "Se 4p": 2, "Ba 5d": 1, "the rest": 3}, "shares_within_0.3_eV_of_the_conduction_band_bottom_percent": {"Co 3d": 84, "Se 4p": 6, "O 2p": 5, "Ba 5d": 1, "the rest": 3}, "shares_of_the_highest_filled_state_percent": {"Co 3d": 65, "O 2p": 30, "Se 4p": 2, "Ba 5d": 1, "the rest": 2}, "shares_of_the_lowest_empty_state_percent": {"Co 3d": 59, "Se 4p": 17, "O 2p": 10, "Ba 5d": 6, "the rest": 8}}, "structure": {"cell": {"a": 15.088, "b": 5.497, "c": 7.28}, "sites": [["Ba", "4c", 0.1178, 0.25, 0.0759], ["Co", "4c", 0.3754, 0.25, 0.2066], ["Se", "4c", 0.0149, 0.25, 0.6285], ["Se", "4c", 0.2314, 0.25, 0.5323], ["O", "4c", 0.3429, 0.25, 0.4862], ["O", "4c", 0.4065, 0.25, 0.9281], ["O", "8d", 0.0242, 0.0117, 0.7791], ["O", "8d", 0.2262, 0.0094, 0.6789]], "relaxed_in": "r²SCAN+U (U = 2.3 eV on Co)", "starting_structure": "a calculated one from the Materials Project"}, "ground_state": {"method": "r²SCAN+U", "program": "our DFT code", "energy_above_hull_meV_per_atom": 0, "magnetic_order": "antiferromagnetic"}, "notes_on_the_results": {"notes": ["The highest energy at which Ba 5p holds most of the states is −11.11 eV, with no empty range between that and the next filled states.", "The remaining notes are on the crystal's structure and ground state.", "The electrons with a U may settle in several states, and this is the lowest that a search found in this cell."]}, "run_times": {"this_property": ["Our DFT code, r²SCAN+U single point with density of states, 2 runs (40 atoms, 60 k-points, 320-point k-mesh for the density of states, spin-polarised): 12 min each on 16 vCPUs (AMD EPYC).", "Of these, the runs added for the analysis of the shells (methods run: r²SCAN+U) used 3.1 vCPU-hours.", "Of these, the runs added for the analysis of the band edges (methods run: r²SCAN+U) used 3.1 vCPU-hours.", "A calculation may also rest on runs that weren't added for it."]}}